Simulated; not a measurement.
{"formula": "Mo2IrPt", "space_group": "Pmmm", "property": "Bader charges", "method": {"name": "r²SCAN, with Bader's analysis of the density", "program": "our DFT code", "known_error": "In our tests on over 100 crystals, our DFT code's and VASP's mean charges of an element differed by 0.01 e in the median, and by about 0.3 e at most, in perchlorates, where our DFT code's match a calculation with all the electrons."}, "notes": ["A Bader charge is not an oxidation state: in a salt it's usually smaller, and in an alloy it also counts how the atoms share the space.", "Our own script averages the atoms' charges, and gives any maximum of the density on a bond between two like atoms of a non-metal or metalloid to those atoms.", "Electrons between the atoms, as in an electride, count as an atom's unless the density has a maximum there.", "The values leave out spin–orbit coupling."], "values": {"mean_charges_e": {"Mo": 0.84, "Ir": -0.81, "Pt": -0.87}, "mean_basin_volumes_Å3": {"Mo": 12.9, "Ir": 16.7, "Pt": 17.4}}, "structure": {"cell": {"a": 2.73, "b": 4.005, "c": 5.473}, "sites": [["Mo", "2q", 0, 0, 0.239], ["Ir", "1f", 0.5, 0.5, 0], ["Pt", "1h", 0.5, 0.5, 0.5]], "relaxed_in": "r²SCAN", "starting_structure": "a calculated one from the Alexandria database"}, "ground_state": {"method": "r²SCAN", "program": "our DFT code", "energy_above_hull_meV_per_atom": 29, "magnetic_order": "none"}, "run_times": {"this_property": ["Our DFT code, r²SCAN single point with Bader charges (4 atoms, 3,456 k-points): 20 s on 4 vCPUs (AMD EPYC)."]}}